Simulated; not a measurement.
{"formula": "GdGa3(BO3)4", "space_group": "R32", "property": "orbital make-up of the electronic states", "method": {"name": "r²SCAN, with Löwdin's projections of the states", "program": "our DFT code", "known_error": "In our tests on 61 crystals, our DFT code and VASP agreed within 0.05 eV on a centre and 1 point on a share nine times in ten, but another choice of orbitals often changes a share by 10 to 60% of itself, and typically moves a centre by 0.1 eV, or by 0.3 for an early metal's d and 0.7 for a metal's p."}, "notes": ["Our DFT code projects the states on free atoms' orbitals, made orthogonal by Löwdin's method, and our own script averages over energy, so counts and shares are approximate.", "A shell's centre is the mean energy of the middle 80% of its filled states, over all its element's atoms, and its marks are the means around their 10% and 90% points. Its count includes its share of the bonds, so a formally empty shell has one too.", "What a shell has below the lowest energy that is counted, as in the 2s bands of N, O and F, is left out, so its count can be short.", "r²SCAN puts Gd's filled 4f states about 3 eV too high, and its empty ones too low.", "Energies are from the valence-band top, and states are counted down to −12 eV, or −17 for Ga 4s. A shell may have gaps between its marks, so its centre is a mean and needn't be a level. Weight in a distant band can pull a mark far out, and the centre too.", "The shares of the highest filled and the lowest empty state are means over any states that are degenerate with them. Those within 0.3 eV can differ, since a flatter band nearby can outweigh that state.", "The rest of the states lies in shells that aren't named, such as most elements' outer s, or in no orbital, as between the atoms. Most metals' empty p shells aren't projected on, so their neighbours' counts and shares take in part of that weight.", "The d shell of Gd is wide enough to take in part of the neighbours' states, so its weight in the filled states can be too high.", "These states are calculated without spin–orbit coupling, which would split Gd 4f.", "The remaining notes are on the crystal's structure and ground state.", "The gap in r²SCAN is typically 20 to 30% too narrow, by our tests.", "r²SCAN can choose the wrong magnetic order, or give one to a crystal that really has none."], "caution": "The crystal's structure or ground state is in some doubt; see the notes after the results.", "structure": {"cell": {"a": 9.471, "c": 7.46}, "sites": [["Gd", "3a", 0, 0, 0], ["Ga", "9d", 0.5516, 0, 0], ["B", "3b", 0, 0, 0.5], ["B", "9e", 0.4458, 0, 0.5], ["O", "9e", 0.5913, 0, 0.5], ["O", "9e", 0.8543, 0, 0.5], ["O", "18f", 0.0276, 0.2137, 0.185]], "relaxed_in": "r²SCAN", "starting_structure": "a calculated one from the Materials Project"}, "values": {"filled_shells": {"Gd 5d": {"electrons_per_atom": 1.1, "centre_eV": -3.13, "lower_mark_eV": -6.0, "upper_mark_eV": -1.2}, "Gd 4f": {"electrons_per_atom": 7.1, "centre_eV": -2.79, "lower_mark_eV": -3.1, "upper_mark_eV": -2.3}, "Ga 4s": {"electrons_per_atom": 0.5, "centre_eV": -6.65, "lower_mark_eV": -8.0, "upper_mark_eV": -3.0}, "Ga 4p": {"electrons_per_atom": 0.8, "centre_eV": -4.49, "lower_mark_eV": -6.8, "upper_mark_eV": -1.8}, "B 2p": {"electrons_per_atom": 1.0, "centre_eV": -4.56, "lower_mark_eV": -6.5, "upper_mark_eV": -2.4}, "O 2p": {"electrons_per_atom": 4.9, "centre_eV": -2.9, "lower_mark_eV": -6.5, "upper_mark_eV": -0.7}}, "shares_within_0.3_eV_of_the_valence_band_top_percent": {"O 2p": 96, "B 2p": 1, "Gd 5d": 1, "Ga 4p": 1, "the rest": 2}, "shares_within_0.3_eV_of_the_conduction_band_bottom_percent": {"Gd 4f": 98, "O 2p": 1, "the rest": 1}, "shares_of_the_highest_filled_state_percent": {"O 2p": 97, "Gd 5d": 1, "the rest": 2}, "shares_of_the_lowest_empty_state_percent": {"Gd 4f": 96, "B 2p": 1, "Ga 4s": 1, "the rest": 1}, "other_spins_edge_below_the_valence_band_top_eV": 0.0, "other_spins_edge_above_the_conduction_band_bottom_eV": 1.18, "top_and_bottom_have_opposite_spins": true}, "ground_state": {"method": "r²SCAN", "program": "our DFT code", "energy_above_hull_meV_per_atom": 0, "magnetic_order": "ferromagnetic", "kind_of_order_is_decided_in_this_method": false}, "notes_on_the_results": {"notes": ["The remaining notes are on the crystal's structure and ground state.", "The magnetic order is undecided, since the lowest states are too close to rank with confidence."]}, "run_times": {"this_property": ["Our DFT code, r²SCAN single point with density of states (20 atoms, 5×5×5 k-mesh, 10×10×10 k-mesh for the density of states, spin-polarised): 2.0 min on 16 vCPUs (Intel Xeon)."]}}